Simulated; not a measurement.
{"subject": "A step of wet etching: the Si–C bond of Si(OH)₂F–CH₃, attacked in water by F⁻ with NH₄⁺, with 3 further water molecules", "context": "The cluster is a free molecule that stands for one site of a low-k organosilicate, with no lattice to hold it. The etchant is met in ammonium fluoride. Clusters and etchants are crossed systematically, so this needn't be a workable etch, and one step's rate isn't a film's etch rate.", "cluster_smiles": "O[Si:1](O)(F)[CH3:2]", "etchant_smiles": "[F-:3].[NH4+]", "numbered_atoms": "1 is the centre, 2 leaves it, and 3 or an atom like it attacks. Protons on N, O, S and halogens are free to move, so the names are of the starting forms.", "total_charge": 0, "method": {"search": "A learned potential (OrbMol-v2), with a correction for the solvent that we fitted to DFT, searched at random for the complexes, intermediates and saddles, with protons passing directly or by way of the other molecules. It kept only paths on which the named etchant breaks the named bond, though a water may bind the centre too, and which leave the cluster's other bonds whole. So an attack by another of the molecules, on another bond or on a capping group may be faster. Most of that search ran on a quicker network that we taught to copy the potential, which then refined the lowest. All structures are closed shells, so no path by way of radicals, or of the solid's own electrons and holes, was searched.", "structures_and_vibrations": "B3LYP-D4 in PySCF, in a C-PCM continuum of water with SMD's radii (but at least 2 Å for metals), then converged the lowest candidates, followed each saddle downhill to both its ends by relaxations in short steps, and gave the vibrations, by differences of its forces. Its basis is def2-SVP on H to F, and def2-TZVP on heavier atoms without the main groups' f functions, with diffuse functions on N, chalcogens and halogens. Every structure, vibration and energy here is from DFT or beyond. ", "energies": "Final energies are single points by PySCF, in the def2-TZVPD basis with density fitting, in SMD's continuum of water at 25 °C, with SMD18's radii for Br and I and at least 2 Å for each metal. Elements past Kr have def2's scalar-relativistic core potentials, and there is no other relativity, no spin–orbit coupling and no counterpoise correction. The second continuum is C-PCM, with 1.2 times the van der Waals radii (1.32 Å for H, and at least 2.4 Å for metals) and no surface tensions. The values in a vacuum are on the same structures. There most ions with two or more negative charges don't bind their last electrons, which only the basis holds in. CCSD(T) is a composite estimate of its basis limit in a vacuum, with ωB97M-V's solvation energy added: Hartree–Fock in quadruple zeta, MP2's correlation extrapolated from triple and quadruple zeta (both by PySCF), and Psi4's DLPNO-CCSD(T) less its local MP2 in triple zeta, with its normal cut-offs, but for a tight one on pairs and looser ones on triples. The bases are jun-cc-pV(n+d)Z for H, B to F and Al to Cl, cc-pwCVnZ for the d block, and aug-cc-pwCVnZ less its highest diffuse shell for the heavier p block, with core potentials from Cu on. The d block's outer cores and the heavier p block's d shells are correlated, and other cores are frozen. On 14 small reactions of ours, the local approximation was 0.014 eV (0.6% of their mean size) from canonical CCSD(T) on average, and at most 0.04 eV (3%), and bound every complex a little too weakly.", "charges_and_bond_orders": "Charges, Wiberg's bond orders (both in intrinsic atomic orbitals) and frontier levels are ωB97M-V's in SMD. Atoms are numbered by their lines in that point's own structure, and angles are in degrees.", "free_energies": "A free energy adds to each method's energy the zero-point and thermal terms of a rigid rotor and harmonic oscillator, with Grimme's free-rotor entropy for soft modes, at 1 mol/L. Each state is the lowest arrangement that was found for it, with no symmetry number or entropy of conformers, so values are for one bond. Changes of conformer and of hydrogen bonds, the moves of protons away from an intermediate's centre or within the reactants' and products' complexes, and a metal's uptake of water are all taken to be fast.", "barriers_and_rates": "The barrier is the largest rise in free energy along the path, from the separate reactants, their complex, or any intermediate that is reached before that rise's top. B3LYP-D4, with estimated thermal terms, judges which minima off the path are so reached. But where such a minimum seemed deep enough to raise the barrier, and its way in lay within about 30 kJ/mol of that top, ωB97M-V at 25 °C settles it for all methods. Every method's barrier is along the path that is lowest by ωB97M-V, which needn't be its own lowest. Rates are Eyring's, with no tunnelling or recrossing. The continuum is that of pure water at 25 °C at every temperature, which is a rough stand-in for a hot or concentrated bath, and its own entropy is counted in the energy. Bringing molecules together costs a gas's entropy here, so a barrier from the separate reactants probably grows too fast with temperature, by roughly 15 kJ/mol in 100 K, and these rates give no reliable activation energy."}, "known_errors": "These calculations missed their check against measurements, in every method. On 31 measured rates of molecules in water, ωB97M-V's barriers are 13 kJ/mol (17%) off on average, which is over a hundredfold in rate. It orders 49 of 53 clearly different pairs of molecules' rates rightly, but its differences are about as far off as the measured ones are large. Against 19 etch rates of Si, Ge and their compounds, each taken as one site's barrier, it's 27 kJ/mol (30%) off, and orders only 16 of 21 clear pairs rightly, so it doesn't predict selectivities. Its 22 activation energies are 30 kJ/mol (51%) too low on average. No molecule tested an oxidation, fluoride's attack on Si, or any bond of Si or Ge but Si–O, and nothing tested HfO₂, ZrO₂, a low-k film or any III–V compound but AlN. In our own tests, three new searches in place of the one, with an earlier and less thorough way of following them up, moved 102 barriers by 4 kJ/mol (6%) on average, 13 of them by over 10, and by at most 26. Converging and vibrating the structures again in a triple-zeta basis on every atom moved 21 smaller cases' barriers by 1.2 kJ/mol (1.4%) on average, and by at most 4. The forces leave out the grid's response. Adding it, on a finer grid, moved 34 structures' free energies by 0.3 kJ/mol on average (0.4% of a typical barrier), and by at most 3.", "separate_reactants": {"about": "The zero of every level is the cluster alone at 1 mol/L, and the etchant together with its waters at 1 mol/L, each in the continuum. That leaves out the coming together of F⁻ and NH₄⁺ from a dilute bath, whose free energy is −6 kJ/mol by ωB97M-V at 1 mol/L, from three waters round each. The etchant's waters are arranged as in a further search, for forms with fewer hydrogen bonds, whose softer vibrations lower the free energy. ", "cluster": {"centre": "Si2", "centre's_charge": 1.91, "centre's_neighbours": [{"atoms": "Si2–C1", "group": "CH₃, which leaves", "length_ang": 1.829, "bond_order": 0.83, "charge": -0.95}, {"atoms": "Si2–O3", "group": "OH", "length_ang": 1.637, "bond_order": 0.77, "charge": -0.91, "hydrogen_bonds_accepted": 0, "angle_from_the_leaving_atom": 110}, {"atoms": "Si2–O4", "group": "OH", "length_ang": 1.637, "bond_order": 0.77, "charge": -0.91, "hydrogen_bonds_accepted": 0, "angle_from_the_leaving_atom": 110}, {"atoms": "Si2–F5", "group": "F", "length_ang": 1.627, "bond_order": 0.61, "charge": -0.6, "hydrogen_bonds_accepted": 0, "angle_from_the_leaving_atom": 110}], "highest_filled_eV": -11.756, "lowest_empty_eV": 0.713}, "etchant_with_its_waters": {"molecules": "F⁻ + NH₄⁺ + 3 H₂O", "highest_filled_eV": -11.274, "imaginary_modes_counted_as_real_per_cm": ["50i", "33i", "23i", "15i"]}}, "mechanism": "associative: the centre takes a new group, and the bond breaks afterwards", "lowest_path_found": [{"point": "the reactants' complex", "molecules": "SiCH₅O₂F + F⁻ + NH₄⁺ + 3 H₂O", "free_energy_at_25_C_kJ_per_mol": {"ωB97M-V": 23.2, "PBE0-D3(BJ)": 14.5, "r²SCAN-D4": 13.9, "LC-ωPBE-D3(BJ)": 25.8, "CCSD(T)": 27.8, "ωB97M-V in C-PCM": 13.9}, "energy_without_thermal_terms_by_ωB97M-V_kJ_per_mol": -54.7, "centre": "Si2", "centre's_charge": 1.88, "centre's_neighbours": [{"atoms": "Si2–C5", "group": "CH₃, which leaves", "length_ang": 1.837, "bond_order": 0.82, "charge": -0.94}, {"atoms": "Si2–O1", "group": "OH", "length_ang": 1.631, "bond_order": 0.79, "charge": -0.94, "hydrogen_bonds_accepted": 0, "angle_from_the_leaving_atom": 110}, {"atoms": "Si2–O3", "group": "OH", "length_ang": 1.624, "bond_order": 0.81, "charge": -0.96, "hydrogen_bonds_accepted": 0, "angle_from_the_leaving_atom": 111}, {"atoms": "Si2–F4", "group": "F", "length_ang": 1.639, "bond_order": 0.59, "charge": -0.6, "hydrogen_bonds_accepted": 0, "angle_from_the_leaving_atom": 109}]}, {"point": "saddle 1", "what": "Between the two ends of its descents, Si2–F6 forms.", "unstable_mode_per_cm": "146i", "that_mode_mostly_changes": ["Si2–F6"], "free_energy_at_25_C_kJ_per_mol": {"ωB97M-V": 45.1, "PBE0-D3(BJ)": 46.5, "r²SCAN-D4": 41.3, "LC-ωPBE-D3(BJ)": 53.5, "CCSD(T)": 50.6, "ωB97M-V in C-PCM": 38.8}, "energy_without_thermal_terms_by_ωB97M-V_kJ_per_mol": -34.4, "centre": "Si2", "centre's_charge": 1.87, "centre's_neighbours": [{"atoms": "Si2–C5", "group": "CH₃, which leaves", "length_ang": 1.858, "bond_order": 0.78, "charge": -0.94}, {"atoms": "Si2–O1", "group": "OH", "length_ang": 1.645, "bond_order": 0.77, "charge": -0.93, "hydrogen_bonds_accepted": 0, "angle_from_the_leaving_atom": 118}, {"atoms": "Si2–O3", "group": "OH", "length_ang": 1.661, "bond_order": 0.73, "charge": -0.93, "hydrogen_bonds_accepted": 0, "angle_from_the_leaving_atom": 119}, {"atoms": "Si2–F4", "group": "F", "length_ang": 1.663, "bond_order": 0.54, "charge": -0.64, "hydrogen_bonds_accepted": 0, "angle_from_the_leaving_atom": 101}, {"atoms": "Si2–F6", "group": "F", "length_ang": 2.266, "bond_order": 0.18, "charge": -0.67, "hydrogen_bonds_accepted": 2, "angle_from_the_leaving_atom": 84}]}, {"point": "intermediate 1", "what": "an adduct", "molecules": "SiCH₅O₂F₂⁻ + NH₄⁺ + 3 H₂O", "free_energy_at_25_C_kJ_per_mol": {"ωB97M-V": 30.6, "PBE0-D3(BJ)": 33.4, "r²SCAN-D4": 29.1, "LC-ωPBE-D3(BJ)": 40.6, "CCSD(T)": 33.6, "ωB97M-V in C-PCM": 21.1}, "energy_without_thermal_terms_by_ωB97M-V_kJ_per_mol": -56.4, "centre": "Si2", "centre's_charge": 1.86, "centre's_neighbours": [{"atoms": "Si2–C5", "group": "CH₃, which leaves", "length_ang": 1.87, "bond_order": 0.77, "charge": -0.93}, {"atoms": "Si2–O1", "group": "OH", "length_ang": 1.695, "bond_order": 0.68, "charge": -0.88, "hydrogen_bonds_accepted": 1, "angle_from_the_leaving_atom": 121}, {"atoms": "Si2–O3", "group": "OH", "length_ang": 1.697, "bond_order": 0.68, "charge": -0.89, "hydrogen_bonds_accepted": 1, "angle_from_the_leaving_atom": 121}, {"atoms": "Si2–F4", "group": "F", "length_ang": 1.754, "bond_order": 0.46, "charge": -0.68, "hydrogen_bonds_accepted": 0, "angle_from_the_leaving_atom": 92}, {"atoms": "Si2–F6", "group": "F", "length_ang": 1.753, "bond_order": 0.44, "charge": -0.64, "hydrogen_bonds_accepted": 1, "angle_from_the_leaving_atom": 94}]}, {"point": "saddle 2", "what": "Between the two ends of its descents, Si2–C5 breaks and H12 moves from O3 to C5.", "unstable_mode_per_cm": "1337i", "that_mode_mostly_changes": ["C5–H12", "O3–H12"], "free_energy_at_25_C_kJ_per_mol": {"ωB97M-V": 181.0, "PBE0-D3(BJ)": 174.1, "r²SCAN-D4": 163.7, "LC-ωPBE-D3(BJ)": 193.8, "CCSD(T)": 186.3, "ωB97M-V in C-PCM": 170.8}, "energy_without_thermal_terms_by_ωB97M-V_kJ_per_mol": 109.2, "centre": "Si2", "centre's_charge": 1.97, "centre's_neighbours": [{"atoms": "Si2–C5", "group": "CH₃, which leaves", "length_ang": 2.438, "bond_order": 0.24, "charge": -0.97}, {"atoms": "Si2–O1", "group": "OH", "length_ang": 1.643, "bond_order": 0.73, "charge": -0.9, "hydrogen_bonds_accepted": 1, "angle_from_the_leaving_atom": 90}, {"atoms": "Si2–O3", "group": "OH", "length_ang": 1.639, "bond_order": 0.76, "charge": -1.0, "hydrogen_bonds_accepted": 1, "angle_from_the_leaving_atom": 77}, {"atoms": "Si2–F4", "group": "F", "length_ang": 1.628, "bond_order": 0.6, "charge": -0.59, "hydrogen_bonds_accepted": 0, "angle_from_the_leaving_atom": 83}, {"atoms": "Si2–F6", "group": "F", "length_ang": 1.658, "bond_order": 0.56, "charge": -0.62, "hydrogen_bonds_accepted": 0, "angle_from_the_leaving_atom": 174}], "other_changing_bonds": [{"atoms": "O3–H12", "length_ang": 1.151, "bond_order": 0.47}, {"atoms": "C5–H12", "length_ang": 1.53, "bond_order": 0.32}]}, {"point": "the products' complex", "molecules": "SiH₃O₃F₂⁻ + CH₄ + NH₄⁺ + 2 H₂O", "free_energy_at_25_C_kJ_per_mol": {"ωB97M-V": -75.1, "PBE0-D3(BJ)": -66.1, "r²SCAN-D4": -79.7, "LC-ωPBE-D3(BJ)": -65.7, "CCSD(T)": -75.0, "ωB97M-V in C-PCM": -87.7}, "energy_without_thermal_terms_by_ωB97M-V_kJ_per_mol": -150.5, "centre": "Si2", "centre's_charge": 1.95, "centre's_neighbours": [{"atoms": "Si2–C5", "group": "CH₄, which leaves", "length_ang": 4.436, "bond_order": 0, "charge": -0.67}, {"atoms": "Si2–O1", "group": "OH", "length_ang": 1.673, "bond_order": 0.71, "charge": -0.93, "hydrogen_bonds_accepted": 0}, {"atoms": "Si2–O3", "group": "OH", "length_ang": 1.686, "bond_order": 0.66, "charge": -0.89, "hydrogen_bonds_accepted": 1}, {"atoms": "Si2–F4", "group": "F", "length_ang": 1.738, "bond_order": 0.48, "charge": -0.67, "hydrogen_bonds_accepted": 0}, {"atoms": "Si2–F6", "group": "F", "length_ang": 1.696, "bond_order": 0.49, "charge": -0.66, "hydrogen_bonds_accepted": 0}, {"atoms": "Si2–O8", "group": "OH", "length_ang": 1.685, "bond_order": 0.67, "charge": -0.88, "hydrogen_bonds_accepted": 1}]}], "barrier": {"at_25_C_kJ_per_mol": {"ωB97M-V": 181.0, "PBE0-D3(BJ)": 174.1, "r²SCAN-D4": 163.7, "LC-ωPBE-D3(BJ)": 193.8, "CCSD(T)": 186.3, "ωB97M-V in C-PCM": 170.8}, "range_over_the_methods_kJ_per_mol": 30.1, "that_range_as_percent_of_ωB97M-V's_barrier": 17, "by_ωB97M-V_it_runs": "from the separate reactants to saddle 2", "its_parts_by_ωB97M-V_kJ_per_mol": {"energy_in_a_vacuum": 62.0, "the_continuum": 47.2, "zero_point_energy": 6.2, "thermal_enthalpy": -7.9, "minus_T_times_entropy": 73.4}, "the_same_rise_by_the_structures'_B3LYP-D4_kJ_per_mol": 200.5}, "rates": [{"celsius": 25, "barrier_by_ωB97M-V_kJ_per_mol": 181.0, "log10_of_the_rate_per_second_with_1_mol_per_L_of_etchant_with_its_parts_together": {"ωB97M-V": -18.9, "PBE0-D3(BJ)": -17.7, "r²SCAN-D4": -15.9, "LC-ωPBE-D3(BJ)": -21.2, "CCSD(T)": -19.9, "ωB97M-V in C-PCM": -17.1}}, {"celsius": 80, "barrier_by_ωB97M-V_kJ_per_mol": 193.6, "log10_of_the_rate_per_second_with_1_mol_per_L_of_etchant_with_its_parts_together": {"ωB97M-V": -15.8, "PBE0-D3(BJ)": -14.7, "r²SCAN-D4": -13.2, "LC-ωPBE-D3(BJ)": -17.7, "CCSD(T)": -16.6, "ωB97M-V in C-PCM": -14.3}}], "net_reaction": {"about": "That bond's reaction with the neutral reagent, between separate molecules in the continuum with no explicit water, each at 1 mol/L but for water, which is pure. Against eight measured equilibria, ωB97M-V's net reactions are 28 kJ/mol (109%) too favourable for the four in which HF replaces a borate's OH, and 6 (47%) off on average for the rest. Against the NBS tables (Wagman et al., J. Phys. Chem. Ref. Data 11, Suppl. 2, 1982), ωB97M-V in SMD hydrates a lone HF 14 kJ/mol (43%) too weakly, and a water 4 kJ/mol (16%) too strongly, which by itself makes the side with HF too high.", "smiles": "C[Si](O)(O)F + F >> C + O[Si](O)(F)F", "free_energy_at_25_C_kJ_per_mol": {"ωB97M-V": -122.6, "PBE0-D3(BJ)": -116.4, "r²SCAN-D4": -130.4, "LC-ωPBE-D3(BJ)": -116.3, "CCSD(T)": -126.2, "ωB97M-V in C-PCM": -128.7}, "energy_without_thermal_terms_by_ωB97M-V_kJ_per_mol": -120.8}, "starts_in_the_search": 7833, "series": ["Si–CH₃, with OH or F on the centre, in which what changes is the number of F groups on the centre", "Si(OH)₂F–CH₃ with each etchant"], "structures_ang": {"the separate cluster": ["C 1.199 0.832 0.061", "Si -0.300 -0.211 0.174", "O -0.021 -1.671 -0.510", "O -1.580 0.573 -0.477", "F -0.668 -0.489 1.735", "H 2.050 0.339 0.557", "H 1.465 1.008 -0.993", "H 1.029 1.806 0.545", "H -0.723 -2.337 -0.564", "H -2.451 0.149 -0.529"], "the reactants' complex": ["O -1.819 0.396 0.999", "Si -0.553 1.397 1.237", "O 0.750 0.687 1.897", "F -0.089 1.914 -0.247", "C -1.095 2.846 2.227", "F 2.187 -0.853 0.502", "N 1.840 0.255 -1.870", "O -0.740 -0.535 -2.713", "O -1.481 -1.859 -0.424", "O 0.806 -3.025 0.326", "H -1.703 -0.458 0.502", "H 1.329 0.058 1.356", "H -1.390 2.531 3.241", "H -1.959 3.340 1.756", "H -0.281 3.582 2.319", "H 1.884 1.273 -1.767", "H 2.019 -0.201 -0.928", "H 0.889 -0.013 -2.216", "H 2.551 -0.043 -2.545", "H -1.327 0.230 -2.808", "H -1.080 -1.023 -1.924", "H -0.675 -2.364 -0.120", "H -2.214 -2.493 -0.436", "H 0.773 -3.432 1.205", "H 1.380 -2.211 0.432"], "saddle 1": ["O -1.742 0.653 1.107", "Si -0.535 1.722 1.432", "O 0.318 1.528 2.844", "F -1.523 2.923 2.021", "C 0.280 2.583 0.002", "F 0.859 0.025 0.874", "N 1.611 -0.300 -1.628", "O -0.788 -1.345 -2.697", "O -1.625 -1.843 -0.137", "O 0.601 -2.529 1.248", "H -1.559 -0.205 0.665", "H 0.995 0.841 2.740", "H -0.055 3.629 -0.066", "H 0.024 2.082 -0.945", "H 1.376 2.574 0.100", "H 1.928 0.575 -2.058", "H 0.761 -0.652 -2.128", "H 2.361 -0.994 -1.696", "H 1.357 -0.134 -0.611", "H -1.368 -0.665 -3.074", "H -1.177 -1.552 -1.812", "H -0.894 -2.273 0.376", "H -2.424 -2.360 0.046", "H 0.461 -2.736 2.183", "H 0.759 -1.546 1.213"], "intermediate 1": ["O -1.184 1.754 0.287", "Si 0.506 1.750 0.414", "O 1.416 1.113 -0.868", "F 0.560 3.332 -0.341", "C 1.350 2.382 1.960", "F 0.378 0.107 1.013", "N 0.115 -1.094 -2.045", "O -2.424 -0.436 -0.862", "O -1.188 -2.055 1.136", "O 0.470 -3.498 -0.521", "H -1.527 2.586 -0.071", "H 1.678 1.788 -1.512", "H 0.762 3.206 2.398", "H 1.490 1.608 2.728", "H 2.337 2.799 1.703", "H 0.219 -1.173 -3.061", "H 0.377 -1.992 -1.586", "H 0.709 -0.317 -1.678", "H -0.875 -0.880 -1.796", "H -2.271 -1.110 -0.170", "H -2.046 0.383 -0.461", "H -0.632 -1.246 1.216", "H -1.452 -2.287 2.038", "H -0.104 -3.106 0.179", "H 1.335 -3.615 -0.100"], "saddle 2": ["O 1.581 0.253 0.588", "Si 1.740 -0.071 -1.015", "O 0.451 -0.309 -1.999", "F 3.186 -0.694 -1.430", "C 1.168 -2.405 -0.606", "F 2.143 1.477 -1.453", "N -2.034 0.697 -1.328", "O -1.832 1.001 1.483", "O 0.368 2.590 1.398", "O -0.131 -1.058 2.212", "H 1.042 -0.361 1.152", "H 0.531 -1.350 -1.514", "H 1.890 -2.432 0.226", "H 0.206 -2.768 -0.198", "H 1.518 -3.133 -1.360", "H -2.761 0.036 -1.619", "H -1.122 1.694 1.514", "H -1.086 0.336 -1.621", "H -2.212 1.603 -1.774", "H -2.561 1.332 2.028", "H -2.056 0.811 -0.288", "H 0.358 3.237 0.676", "H 0.907 1.835 1.058", "H -0.857 -0.418 2.022", "H -0.436 -1.903 1.847"], "the products' complex": ["O 3.258 0.431 1.894", "Si 1.652 0.510 1.430", "O 1.153 1.667 0.310", "F 1.285 1.601 2.732", "C -2.490 0.666 -0.151", "F 1.971 -0.544 0.140", "N 0.475 0.766 -2.222", "O 0.545 -0.605 2.038", "O -0.739 -2.512 0.609", "O -0.640 -1.792 -2.014", "H 3.457 0.964 2.676", "H 0.807 2.484 0.698", "H -2.352 1.086 -1.158", "H -3.007 -0.301 -0.225", "H -1.509 0.519 0.319", "H 0.712 1.141 -1.272", "H 1.330 0.701 -2.785", "H -0.180 1.400 -2.691", "H 0.041 -0.187 -2.136", "H 0.083 -0.310 2.836", "H -3.091 1.359 0.456", "H -0.250 -1.830 1.138", "H -0.265 -3.342 0.767", "H -1.557 -1.809 -2.328", "H -0.690 -2.066 -1.061"]}, "run_times": ["search by a learned potential (OrbMol-v2) plus a model of solvation (25 atoms): 730 s on 32 vCPUs (AMD EPYC).", "convergence of saddles, with the descents to their ends, by B3LYP-D4 in C-PCM water, in PySCF, 2 runs (25 atoms): 474 to 488 s each on 8 vCPUs (AMD EPYC, Intel Xeon).", "relaxation of the lowest candidates by B3LYP-D4 in C-PCM water, in PySCF, 3 runs (25 atoms): 283 to 391 s each on 8 vCPUs (AMD EPYC, Intel Xeon).", "vibrations by B3LYP-D4 in C-PCM water, in PySCF, 5 runs (25 atoms): 402 to 658 s each on 16 vCPUs (AMD EPYC, Intel Xeon).", "search by a learned potential (OrbMol-v2) plus a model of solvation, 4 runs (2 to 10 atoms): 11 to 195 s each on 4 vCPUs (AMD EPYC).", "relaxation of the lowest candidates by B3LYP-D4 in C-PCM water, in PySCF, 5 runs (2 to 15 atoms): 12 to 152 s each on 4 vCPUs (AMD EPYC).", "vibrations by B3LYP-D4 in C-PCM water, in PySCF, 5 runs (2 to 15 atoms): 7 to 250 s each on 4 vCPUs (AMD EPYC, Intel Xeon).", "search by a learned potential (OrbMol-v2) plus a model of solvation (15 atoms): 397 s on 16 vCPUs (AMD EPYC).", "def2-TZVPD single points in PySCF, in four functionals in SMD water, and in ωB97M-V also in C-PCM and a vacuum, 10 runs (2 to 25 atoms): 11 to 725 s each on 4 vCPUs (AMD EPYC, Intel Xeon)."]}